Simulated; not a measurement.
{"formula": "Ba3AgSn3", "space_group": "C2/m", "property": "Bader charges", "method": {"name": "r²SCAN, with Bader's analysis of the density", "program": "our DFT code", "known_error": "In our tests on over 100 crystals, our DFT code's and VASP's mean charges of an element differed by 0.01 e in the median, and by about 0.3 e at most, in perchlorates, where our DFT code's match a calculation with all the electrons."}, "notes": ["Sites are numbered by element in the order of the structure's list, and are given only where an element's atoms differ by 0.05 e or more.", "A Bader charge is not an oxidation state: in a salt it's usually smaller, and in an alloy it also counts how the atoms share the space.", "Our own script averages the atoms' charges, and gives any maximum of the density on a bond between two like atoms of a non-metal or metalloid to those atoms.", "Electrons between the atoms, as in an electride, count as an atom's unless the density has a maximum there.", "The values leave out spin–orbit coupling."], "structure": {"cell": {"a": 12.57, "b": 5.137, "c": 16.887, "beta": 110.57}, "sites": [["Ba", "4i", 0.0328, 0, 0.2728], ["Ba", "4i", 0.1748, 0, 0.5793], ["Ba", "4i", 0.3183, 0, 0.8913], ["Ag", "4i", 0.3939, 0, 0.1206], ["Sn", "4i", 0.0702, 0, 0.9499], ["Sn", "4i", 0.3274, 0, 0.2702], ["Sn", "4i", 0.4649, 0, 0.575]], "relaxed_in": "r²SCAN", "starting_structure": "a calculated one from the Alexandria database"}, "values": {"mean_charges_e": {"Ba": 1.23, "Ag": -0.56, "Sn": -1.04}, "charges_of_unlike_sites_e": {"Ba1": 1.21, "Ba2": 1.2, "Ba3": 1.28, "Sn1": -0.74, "Sn2": -1.23, "Sn3": -1.16}, "mean_basin_volumes_Å3": {"Ba": 31.5, "Ag": 30.3, "Sn": 43.5}}, "ground_state": {"method": "r²SCAN", "program": "our DFT code", "energy_above_hull_meV_per_atom": 22, "magnetic_order": "none"}, "run_times": {"this_property": ["Our DFT code, r²SCAN single point with Bader charges (14 atoms, 200 k-points): 28 s on 16 vCPUs (AMD EPYC)."]}}